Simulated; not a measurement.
{"formula": "AgBS2", "space_group": "C2/c", "property": "surface energy and band edges", "of": {"face": "(1 1 -1)", "termination": "S, with Ag at 1.11 Å beneath it as cut"}, "method": {"name": "r²SCAN+rVV10 on a slab, with HSE06 for the band edges that are marked so", "program": "dft", "known_error": "In our tests on ten faces, ionisation energies were on average 0.4 eV off in HSE06 and 0.8 in r²SCAN, and up to 1.1 and 1.7 too low (MgO), and seven faces' affinities 0.3 and 0.4 eV off on average, and up to 0.9 and 1.2; the surface energy is untested."}, "notes": ["The cut isn't flat, but goes round some atoms.", "The slab is bare and stoichiometric. A learned potential (PET-OMat) chose its cut and starting positions, from which r²SCAN+rVV10 relaxed it, with its middle held. A reconstruction may have been missed.", "The remaining notes are on the crystal's structure and ground state.", "r²SCAN+rVV10 puts Cu's and Ag's filled d levels too high, so such a compound's gap is typically 0.6 to 1.1 eV too narrow, and can close."], "caution": "The crystal's structure or ground state is in some doubt; see the notes after the results.", "structure": {"cell": {"a": 7.74, "b": 8.542, "c": 5.174, "beta": 120.53}, "sites": [["Ag", "4e", 0, 0.086, 0.25], ["B", "4e", 0, 0.4944, 0.25], ["S", "8f", 0.1495, 0.3806, 0.6196]], "relaxed_in": "r²SCAN+rVV10", "starting_structure": "a calculated one from the Alexandria database", "slab": {"atoms": 40, "thickness_A": 21.9, "surface_cell": {"a": 5.76, "b": 6.78, "gamma": 59.6}}}, "values": {"surface_energy_J_per_m2": 0.5, "ionisation_energy_eV": 6.28, "electron_affinity_eV": 4.62, "ionisation_energy_hse06_eV": 6.74, "electron_affinity_hse06_eV": 4.34, "gap_at_face_eV": 1.66, "tensile_surface_stress_averaged_over_directions_N_per_m": 0.1, "outer_atoms_move_out_from_slab_middle_A": {"S": -0.02}}, "ground_state": {"method": "r²SCAN+rVV10", "program": "dft", "energy_above_hull_meV_per_atom": 58, "magnetic_order": "none"}, "notes_on_the_results": {"notes": ["The cut breaks 11.9 Ag–S (3.01 Å) and 5.9 B–S (1.93 Å) bonds per nm², besides 3.0 Ag–Ag (2.98 Å) contacts, for the two new faces together.", "Another cut of this face gives 0.39 J/m².", "The remaining notes are on the crystal's structure and ground state.", "The crystal's relaxation moved far from the starting structure.", "The crystal's strongest bonds, judged by their lengths, formed layers before its relaxation, and now form a three-dimensional network.", "The crystal lies 58 meV per atom above another structure of this formula, one from our own calculations in space group Ima2."]}, "run_times": {"this_property": ["The learned potential PET-OMat, first guess at the structure, which DFT may not use (8 atoms): 14 s on 4 vCPUs (AMD EPYC).", "The learned potential PET-OMat, screening and relaxations of candidate slabs, 3 runs (at most 128 atoms): from 31 s (1 face) to 2.2 min (13 faces) on 16 vCPUs, summing to 4.1 min.", "r²SCAN+rVV10 relaxation in a fixed cell, 8 runs (cell with vacuum): from 12 s (40 atoms, 9 k-points, 4 steps) to 58 s (40 atoms, 9 k-points, 7 steps) on 16 vCPUs, summing to 3.7 min.", "r²SCAN+rVV10 single point, 7 runs: from 13 s (8 atoms, 72 k-points) to 37 s (24 atoms, 12 k-points, cell with vacuum) on 4 vCPUs (Intel Xeon), summing to 2.5 min.", "r²SCAN+rVV10 single point, 8 runs (cell with vacuum): from 6 s (24 atoms, 12 k-points) to 33 s (64 atoms, 9 k-points) on 16 vCPUs, summing to 2.3 min.", "r²SCAN+rVV10 single point with band energies, 4 runs (cell with vacuum): from 48 s (40 atoms, 12 k-points, bands at 29 k-points) to 93 s (64 atoms, 9 k-points, bands at 20 k-points) on 16 vCPUs (Intel Xeon), summing to 4.7 min.", "r²SCAN+rVV10 single point with band energies, 2 runs (8 atoms, bands at 1 k-point): 7 s (48 k-points) and 8 s (75 k-points) on 4 vCPUs (Intel Xeon).", "HSE06 single point with band energies (8 atoms, 75 k-points, bands at 4 k-points): 19 s on 16 vCPUs (Intel Xeon).", "HSE06 single point, 4 runs (cell with vacuum): from 30 s (24 atoms, 6 k-points) to 48 s (40 atoms, 4 k-points) on 16 vCPUs (Intel Xeon), summing to 2.4 min.", "Together these used 4.9 vCPU-hours.", "These runs were for 4 cuts of its faces together."]}}